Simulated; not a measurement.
{"formula": "Zr3TiCo3", "space_group": "C2/m", "property": "magnetic moments under pressure", "method": {"name": "r²SCAN, from cells of slightly less and more volume with the shape and atoms relaxed, at 0 K", "program": "dft", "known_error": "In our tests of r²SCAN on three strongly magnetic metals, the net moment's fall with pressure was within 12% of the measured one in two of them, but three times too small in YFe₂, and in 29 crystals whose d ln m/d ln V was 1 or more, another meta-GGA found no magnetic order in half, and typically differed by a factor of two in the rest."}, "notes": ["The remaining notes are on the crystal's structure and ground state.", "r²SCAN puts the magnetic metals Cr, Fe and Co too low in energy beside many of their compounds, so one that has been made can seem unstable, most of all where that element is among its competing phases.", "r²SCAN can give a metal moments that are too large, or that the real one lacks, and can choose the wrong order."], "structure": {"cell": {"a": 9.814, "b": 4.117, "c": 12.05, "beta": 109.27}, "sites": [["Zr", "4i", 0.0016, 0, 0.1343], ["Zr", "4i", 0.1168, 0, 0.4249], ["Zr", "4i", 0.2248, 0, 0.7107], ["Ti", "4i", 0.2827, 0, 0.0933], ["Co", "4i", 0.3675, 0, 0.9365], ["Co", "4i", 0.3875, 0, 0.4286], ["Co", "4i", 0.4973, 0, 0.2768]], "relaxed_in": "r²SCAN", "starting_structure": "a calculated one from the Alexandria database"}, "values": {"log_moment_slope_with_log_volume": 11.9, "hydrostatic_bulk_modulus_GPa": 131}, "ground_state": {"method": "r²SCAN", "program": "dft", "energy_above_hull_meV_per_atom": 119, "magnetic_order": "antiferromagnetic"}, "notes_on_the_results": {"notes": ["With 2% less and more volume (steps of 0.02 in ln V), and the shape and atoms relaxed, in the same magnetic order, the pressure changes by +2.77 and −2.48 GPa, which is a bulk modulus of 131 GPa. Each 1% of volume changes a by 0.46%, b by 0.30% and c by 0.26%, and the angles too.", "The integral of the spin density's size, which is 0.28 μB per atom, changes by −21.98% when squeezed and by +25.69% when stretched, so d ln m/d ln V is 11.92."]}, "run_times": {"this_property": ["r²SCAN relaxation in a fixed cell, 9 runs (28 atoms, 240 k-points, spin-polarised): from 4.2 min (4 steps) to 10 min (6 steps) on 16 vCPUs (Intel Xeon), summing to 59 min."]}}